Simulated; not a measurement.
{"material": "amorphous Si₈₂B₁₁Al₇ oxide", "family": "silicate glasses and oxynitrides", "design": {"base": "Si", "second": "B", "second_percent": 11, "third": "Al", "third_percent": 7, "fourth": null, "fourth_percent": 0, "nitrogen": 0}, "nominal_atomic_percent": {"Al": 2.41, "B": 3.78, "O": 65.64, "Si": 28.18}, "method": "One cell of this glass, which learned potentials quenched from the melt and DFT then relaxed. One cell's values scatter about the glass's. Springs kept the hot anions from pairing. So fast a quench leaves more disorder than a real glass has, and the composition may really crystallise or unmix. VASP then calculated the cells in r²SCAN+rVV10 at one k-point, without spin. A cell counts as relaxed if no force is over 0.15 eV/Å. A learned potential proposes how the ions follow a strain or a field, and directions in which it slides are pinned. That can leave one cell's modulus a fifth too high. The moduli are Voigt's averages, an upper bound. Neighbours are counted within 1.32 times the cation's usual distance to its three nearest anions, and their means are over the cations. The mean bond length averages each kind of bond's median. The formation energy is from the elements' crystals and molecules, whose runs had their own cutoff and k-meshes, with no correction. The electrons' responses are plain r²SCAN's. The spectrum is of independent electrons on a finer mesh, with the empty bands raised by HSE06's shift. Tauc's line is fitted where α is 30,000 to 200,000 per cm, and no gap is given where it ends well below the cells' lowest transitions. The index is at 633 nm, from ε∞ in a finite field, with that spectrum's dispersion.", "check_against_measurements": {"summary": "Against measurements on dense films and bulk glasses of oxides and oxynitrides, this method's mean error, and its root-mean-square error in a change, were: density 1% low and 5% (45 cases); Young's modulus 18% low and 21% (29 cases); index 1% high and 3% (34 cases); dielectric constant κ 3% low and 37% (76 cases); Tauc gap 13% low and 23% (31 cases, and 1 with no value). Over amorphous materials of all sorts, they were 1% high and 2% for 50 bond lengths, and 1% high and 13% for 53 coordination numbers. No formation energy or thermal conductivity was compared.", "properties": {"density": {"bar": "met", "least_change_taken_as_resolved": "12%"}, "Young's modulus": {"bar": "missed, with an error in a change of 21% (23% among films), against a bar of 11% and 64% for predicting no change", "least_change_taken_as_resolved": "26%"}, "refractive index": {"bar": "missed, with an error in a change of 4.1% among films, against a bar of 3.5% and 19% for predicting no change", "least_change_taken_as_resolved": "7%"}, "dielectric constant κ": {"bar": "missed, with an error in a change of 37% (45% among films), against a bar of 15% and 90% for predicting no change", "least_change_taken_as_resolved": "57%"}, "Tauc gap": {"bar": "missed, with an error in a change of 23%, against a bar of 9% and 39% for predicting no change", "least_change_taken_as_resolved": "26%"}, "mean bond length": {"bar": "missed, with an error in a change of 2.7% among films, against a bar of 2% and 22% for predicting no change", "least_change_taken_as_resolved": "4%"}, "mean coordination number": {"bar": "missed, with an error in a change of 13% (15% among films), against a bar of 10% and 69% for predicting no change", "least_change_taken_as_resolved": "17%"}}}, "atoms_in_the_cell": {"Al": 3, "B": 3, "O": 65, "Si": 28}, "density_g_per_cm3": 2.237, "youngs_modulus_gpa": 67.879, "mean_coordination": 3.912, "mean_bond_length_angstrom": 1.608, "formation_energy_ev_per_atom": -2.944, "static_dielectric_constant": 4.2, "refractive_index": 1.476, "tauc_gap_ev": 7.574, "bulk_modulus_gpa": 43.849, "shear_modulus_gpa": 27.327, "electronic_dielectric_constant": 2.155, "hse06_gap_between_levels_at_gamma_ev": 6.757, "failures": [], "structure_from_the_learned_potential": {"cubic_cell_side_angstrom": 11.312, "positions_angstrom": {"Al": [[5.696, 4.206, 10.424], [1.988, 3.521, 2.529], [8.05, 10.847, 8.576]], "B": [[1.784, 6.859, 5.923], [3.874, 8.361, 1.609], [5.323, 9.614, 5.988]], "O": [[4.737, 9.006, 4.936], [11.122, 9.967, 6.035], [8.794, 10.049, 7.267], [0.198, 0.88, 4.493], [3.949, 7.356, 8.446], [7.014, 6.159, 2.137], [5.2, 1.359, 1.179], [9.886, 9.368, 2.479], [0.741, 1.505, 10.889], [2.752, 5.076, 2.693], [0.358, 11.253, 2.111], [2.25, 2.378, 9.004], [7.601, 8.14, 0.519], [6.143, 8.113, 9.597], [7.889, 10.061, 10.078], [6.627, 4.459, 9.032], [5.6, 10.942, 5.87], [3.233, 8.579, 2.797], [11.002, 2.995, 8.588], [1.535, 4.831, 9.166], [5.273, 4.376, 2.907], [1.343, 5.681, 5.397], [9.176, 8.636, 5.002], [10.609, 1.023, 6.966], [1.65, 3.532, 6.795], [9.878, 10.918, 0.311], [8.737, 5.642, 7.897], [6.26, 6.517, 7.456], [3.234, 0.761, 10.916], [1.468, 3.257, 4.178], [6.589, 0.333, 8.297], [8.316, 10.891, 4.038], [10.17, 7.794, 7.347], [1.725, 8.397, 9.571], [4.513, 6.617, 4.01], [4.021, 0.551, 7.726], [0.501, 9.077, 0.572], [5.222, 8.133, 1.581], [7.163, 4.325, 6.365], [6.814, 3.534, 0.944], [1.806, 0.333, 6.377], [1.725, 11.189, 8.969], [9.601, 1.534, 2.92], [9.298, 0.862, 9.309], [8.519, 2.519, 7.566], [7.414, 8.594, 3.059], [5.642, 8.996, 7.165], [0.406, 2.543, 2.018], [7.598, 1.091, 0.188], [7.082, 1.605, 2.793], [0.264, 4.216, 0.039], [1.635, 7.114, 7.259], [3.621, 4.389, 5.091], [9.763, 2.302, 0.163], [2.857, 9.471, 7.433], [1.261, 6.566, 11.306], [8.15, 2.076, 5.082], [8.713, 7.686, 9.534], [5.363, 5.429, 0.287], [10.703, 6.136, 9.512], [3.133, 8.393, 0.46], [5.957, 2.092, 6.575], [4.579, 2.945, 10.519], [2.934, 2.695, 1.356], [2.394, 7.791, 5.133]], "Si": [[3.971, 2.003, 0.357], [1.65, 8.146, 11.175], [2.004, 1.108, 9.963], [2.01, 4.192, 5.361], [2.637, 11.049, 7.618], [9.115, 0.877, 11.011], [6.7, 1.895, 1.274], [6.773, 7.751, 1.836], [8.712, 9.36, 3.628], [5.499, 7.74, 8.169], [1.276, 3.461, 8.342], [3.713, 8.002, 4.235], [6.1, 4.924, 1.626], [11.168, 1.211, 2.971], [5.541, 0.637, 7.153], [2.525, 8.086, 8.203], [10.815, 10.088, 1.354], [9.785, 9.102, 6.445], [9.612, 6.829, 8.539], [0.263, 0.203, 5.955], [7.42, 2.737, 6.366], [0.598, 5.471, 10.326], [9.902, 1.916, 8.084], [11.304, 2.673, 0.379], [4.03, 5.113, 3.674], [7.182, 5.223, 7.724], [8.266, 1.166, 3.766], [7.562, 8.517, 10.275]]}}, "structure_relaxed_by_dft": {"cubic_cell_side_angstrom": 11.292, "positions_angstrom": {"Al": [[5.71, 4.181, 10.409], [1.987, 3.503, 2.513], [8.046, 10.837, 8.554]], "B": [[1.764, 6.836, 5.906], [3.873, 8.359, 1.599], [5.309, 9.605, 5.98]], "O": [[4.723, 8.99, 4.932], [11.121, 9.954, 6.05], [8.773, 10.028, 7.247], [0.185, 0.875, 4.491], [3.941, 7.344, 8.427], [7.003, 6.14, 2.121], [5.174, 1.354, 1.187], [9.875, 9.347, 2.476], [0.715, 1.493, 10.87], [2.74, 5.061, 2.686], [0.368, 11.24, 2.108], [2.238, 2.371, 9.002], [7.599, 8.133, 0.525], [6.128, 8.112, 9.593], [7.898, 10.046, 10.055], [6.647, 4.453, 9.022], [5.574, 10.94, 5.868], [3.22, 8.568, 2.785], [10.981, 3.011, 8.587], [1.554, 4.832, 9.158], [5.261, 4.354, 2.899], [1.311, 5.659, 5.382], [9.188, 8.61, 4.994], [10.602, 1.036, 6.964], [1.643, 3.522, 6.786], [9.866, 10.899, 0.312], [8.745, 5.629, 7.863], [6.263, 6.515, 7.454], [3.218, 0.74, 10.89], [1.468, 3.237, 4.162], [6.59, 0.349, 8.285], [8.312, 10.867, 4.039], [10.173, 7.787, 7.345], [1.713, 8.38, 9.549], [4.503, 6.606, 3.988], [4.014, 0.544, 7.749], [0.504, 9.065, 0.565], [5.219, 8.123, 1.583], [7.152, 4.328, 6.339], [6.792, 3.52, 0.92], [1.818, 0.354, 6.364], [1.688, 11.165, 8.947], [9.584, 1.533, 2.91], [9.286, 0.865, 9.291], [8.503, 2.526, 7.558], [7.403, 8.572, 3.068], [5.641, 8.989, 7.157], [0.404, 2.542, 2.013], [7.567, 1.074, 0.177], [7.066, 1.599, 2.787], [0.256, 4.209, 0.033], [1.624, 7.094, 7.244], [3.609, 4.387, 5.091], [9.727, 2.299, 0.165], [2.843, 9.454, 7.411], [1.269, 6.559, 0.007], [8.134, 2.061, 5.082], [8.689, 7.654, 9.518], [5.33, 5.407, 0.278], [10.695, 6.127, 9.498], [3.139, 8.395, 0.444], [5.932, 2.11, 6.576], [4.594, 2.915, 10.48], [2.908, 2.699, 1.314], [2.381, 7.763, 5.113]], "Si": [[3.959, 1.989, 0.338], [1.655, 8.137, 11.154], [1.98, 1.095, 9.948], [1.996, 4.177, 5.351], [2.628, 11.031, 7.61], [9.089, 0.867, 10.989], [6.677, 1.879, 1.268], [6.766, 7.737, 1.838], [8.706, 9.336, 3.627], [5.491, 7.734, 8.16], [1.278, 3.464, 8.335], [3.701, 7.991, 4.223], [6.078, 4.91, 1.616], [11.153, 1.216, 2.97], [5.523, 0.653, 7.156], [2.515, 8.069, 8.182], [10.804, 10.072, 1.355], [9.782, 9.087, 6.439], [9.607, 6.815, 8.525], [0.272, 0.212, 5.955], [7.402, 2.739, 6.357], [0.609, 5.465, 10.317], [9.888, 1.929, 8.077], [11.268, 2.671, 0.38], [4.022, 5.099, 3.668], [7.185, 5.217, 7.705], [8.251, 1.16, 3.76], [7.553, 8.505, 10.262]]}}, "run_times": ["melt and quench on the learned potential PET-MAD-S 1.6 (with VASP's single points, to correct its pressure), 6 runs (99 atoms): 3,811 to 8,782 s each on 4 vCPUs (AMD EPYC, Intel Xeon).", "r²SCAN+rVV10 relaxation in VASP, 6 runs (99 atoms): 194 to 1,673 s each on 16 vCPUs (AMD EPYC, Intel Xeon).", "r²SCAN response to a field in VASP, 4 runs (99 atoms): 1,489 to 2,009 s each on 16 vCPUs (AMD EPYC).", "r²SCAN+rVV10 force constants in VASP, 4 runs (99 atoms): 499 to 813 s each on 16 vCPUs (AMD EPYC).", "r²SCAN+rVV10 elastic constants in VASP, 6 runs (99 atoms): 517 to 2,371 s each on 16 vCPUs (AMD EPYC, Intel Xeon).", "HSE06 levels in VASP, 4 runs (99 atoms): 112 to 212 s each on 16 vCPUs (AMD EPYC).", "r²SCAN optical spectrum in VASP, 4 runs (99 atoms): 604 to 718 s each on 16 vCPUs (AMD EPYC).", "r²SCAN response to a field in VASP (again, by damped steps, as the Born charges had missed their sum rule), 2 runs (99 atoms): 943 to 2,030 s each on 16 vCPUs (AMD EPYC, Intel Xeon)."]}